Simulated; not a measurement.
{"formula": "ZrS2", "space_group": "P-3m1", "property": "the band gap in LAK, TASK, mTASK or HLE17, semilocal stand-ins for a hybrid", "method": {"name": "a meta-GGA made for gaps, starting from the crystal as relaxed in r²SCAN+rVV10", "program": "VASP 6.6.1", "settings": {"functional": "LAK"}, "run_in": "LAK", "in_general": "Each meta-GGA is self-consistent on the ground state's structure and magnetic order, without spin–orbit coupling. Against measured gaps, our mean signed errors for s–p semiconductors and for insulators over 4.5 eV were: TASK +0.1 and −0.5 eV, mTASK +0.4 and +0.5, LAK −0.2 and −2.4, HLE17 −0.3 and −1.7, and r²SCAN −0.6 and −2.5. All were low for oxides with empty d shells, and TASK averaged −0.7 in oxides and fluorides. VASP gives the levels, and our own scripts find the band edges. Any check in GPAW calls Libxc through a wrapper of our own for LAK and HLE17, and makes some of its PAW files afresh."}, "structure": {"cell": {"a": 3.674, "c": 5.86}, "sites": [["Zr", "1a", 0, 0, 0], ["S", "2d", "1/3", "2/3", 0.2462]], "relaxed_in": "r²SCAN+rVV10", "starting_structure": "a calculated one from the Materials Project"}, "values": {"band_gap_in_LAK_in_eV": 1.37, "excess_of_the_least_direct_gap_over_the_band_gap_in_LAK_in_eV": 0.61}, "notes_on_the_results": {"notes": ["Band gap in LAK, by VASP, on the structure that r²SCAN+rVV10 gave: 1.37 eV, indirect, from a point near k = (0.07, 0, 0) to L. The least direct gap is 1.98 eV, at Γ. Here k is in the reciprocal axes of the conventional cell.", "Band gap in r²SCAN+rVV10 itself, by our DFT code in the ground state: 1.16 eV, indirect, from a point near k = (0.06, 0.03, 0) to L."]}, "run_times": {"this_calculation": ["VASP, LAK ground state and band-edge search (3 atoms, 144 k-points): 31 s on 16 vCPUs (Intel Xeon)."]}}